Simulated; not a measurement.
{"film": "amorphous Ta₃N₅", "guest": "Pd", "charge": "+2", "method": "Plane-wave PAW DFT in our DFT code, at Γ, in fixed periodic cells with one added atom of the guest. Many starts were proposed by a learned potential, and r²SCAN found every structure here, with a cutoff of 330 eV, coarse grids and a held total spin. Energies are single points at those structures, with a free spin and the program's search for lower electronic states, in r²SCAN, r²SCAN+rVV10 and PBEsol at 570 eV, and in HSE06 and DD-PBE0 at 510 eV. (The cutoffs are smooth, and the program's warnings quote their upper ends, 10% higher.) Another method may prefer another site, spin or path than r²SCAN's. DD-PBE0 is PBE0 with 1/ε∞ of exact exchange, here 0.11. A full shell with a wide gap was tested for a magnetic state only in r²SCAN. There is no spin–orbit coupling, and no thermal or zero-point term. A cell's highest filled and lowest empty Kohn–Sham levels are given where they lie at the guest, shifted for its images, which can put them outside the gap.", "cells": "The film is modelled by 5 periodic cells, with no surface, which were chosen from 8 for a low energy and a wide gap. They were quenched from the melt, with springs to keep hot anions from pairing: 3 by the learned potential NEP89, under 1 GPa, at a median of about 40 K/ps and 2 by the learned potential PET-MAD-S 1.6 at a median of about 300 K/ps. The learned potential PET-MAD-S 1.6 then annealed each briefly and kept whichever of 230 or more local disturbances lowered it, and r²SCAN+rVV10 relaxed it to zero stress. This record uses 2 of them.", "check_against_measurements": "This film and charge haven't been checked. In the method's main check, which it missed, singly charged ions' barriers in SiO₂ and As₂Se₃ were about a quarter too low. Six looser comparisons were from 56% too low to 31% too high, and four disputed or doubtful measurements were missed by factors of 2 to 9.", "known_errors": "Cells' barriers scatter by a median 21% of their mean. A missed chain leaves a barrier too high, and a missed site too low. Searched twice as hard from another seed, 11 barriers under 2.8 eV moved by a mean of 7% (37% at worst). Higher ones are usually too high: 11 moved by a mean of 12% (39% at worst), mostly downwards. The RPA, at r²SCAN's structures, differed from 113 full shells' barriers by a mean of 4%, and VASP's r²SCAN from 14 barriers by 1%. In cells four times as large, 9 barriers at charge +1 moved by a mean of 1.4%, and 3 other saddles weren't found again. Real films have rarer and deeper traps, and other defects, than a few small cells do.", "film_alone": {"atoms_in_a_cell": {"N": 70, "Ta": 42}, "density_g_per_cm3": 10.28, "r²SCAN_permittivity_at_Γ_as_a_median_of_three_cells": {"static": 42.15, "optical": 8.98}, "gap_at_Γ_eV": {"r²SCAN": 1.71, "r²SCAN+rVV10": 1.7, "PBEsol": 1.41, "HSE06": 2.33, "DD-PBE0": 2.14}}, "definitions": "A cell's barrier is the highest top on the lowest chain of hops found that takes the guest from its lowest site to a site at least 10 Å away, and counts from the lowest site. The search, in r²SCAN, pulled the guest from the low sites in many directions, ran elastic bands between some of them, converged the saddles that mattered, and relaxed to both sides of each. The other methods were run only at the first site and r²SCAN's one or two highest tops, so they can miss their own highest. It's that atom's own barrier, with no field and no other defect. The charge is the whole cell's, and the barrier has no correction for its images. The film's strain energy is that of its atoms as they stand, with the guest taken away, over the untouched film. Its lasting change compares the last site with the first, each emptied and relaxed. Two of the film's atoms count as bonded up to 0.33 Å over their covalent radii's sum, unless both are Si, Ge, B or P and they share two or more N, O or C neighbours. A bond is listed as broken or made only if their distance also changes by over 0.5 Å, and a metal's contacts with metals, Si or Ge aren't listed.", "this_charge's_mean_energy_over_the_stablest_at_mid-gap_eV": {"r²SCAN": 0.0, "HSE06": 0.0}, "mean_barrier_eV": {"r²SCAN": 2.42, "r²SCAN+rVV10": 2.44, "PBEsol": 1.69, "HSE06": 2.14, "DD-PBE0": 2.14}, "methods_spread_percent_of_r²SCAN's": 31, "methods_agree_on_the_cells'_order": true, "rates": {"about": "log₁₀ of the rate a second of such a move, from each method's mean barrier, with an assumed prefactor of 10¹³ a second, no field, and the film and the charge unchanged. An error of 0.2 eV is 1.5 powers of ten at 400 °C.", "100 °C": {"r²SCAN": -19.7, "r²SCAN+rVV10": -20.0, "PBEsol": -9.8, "HSE06": -15.9, "DD-PBE0": -15.9, "r²SCAN's_slowest_and_fastest_cells": [-24.1, -15.3]}, "400 °C": {"r²SCAN": -5.1, "r²SCAN+rVV10": -5.3, "PBEsol": 0.3, "HSE06": -3.0, "DD-PBE0": -3.0, "r²SCAN's_slowest_and_fastest_cells": [-7.5, -2.7]}}, "by_cell": {"cell 1": {"search": "4 paths that a learned potential proposed, 317 pulls and 13 bands met 134 sites and 33 converged saddles, in 11,975 force calls, of which the last 3,824 gained little or nothing.", "barrier_eV": {"r²SCAN": 2.74, "r²SCAN+rVV10": 2.77, "PBEsol": 1.91, "HSE06": 2.39, "DD-PBE0": 2.46}, "r²SCAN": {"lowest_site": {"film's_bonds_changed": "none", "neighbours_Å": "N 2.04, N 2.16, N 2.21, N 2.33", "guest's_Bader_charge_e": 0.67, "cell's_moment_μB": 0, "lowest_empty_level": {"over_the_film's_valence_edge_eV": 1.19, "share_on_the_guest": 0.34}, "film's_strain_energy_eV": 1.31, "atoms_within_3.6_Å_of_the_guest_xyz": "N -1.86 -0.83 -0.20; N -1.20 1.69 -0.61; N 0.01 -1.10 1.91; N 2.14 0.68 -0.61; Ta -2.63 0.87 0.53; N -0.59 -3.00 -0.25; Ta 0.80 -2.78 1.33; N -2.02 1.02 2.34; Ta -1.84 -1.82 -2.10; N 2.20 -2.61 -0.33; N 0.02 -2.07 -2.76; Ta 3.24 -0.99 -0.63; Ta -0.66 3.07 -1.73"}, "highest_top": {"distance_from_the_lowest_site_Å": 8.2, "film's_bonds_changed_since_then": {"made": {"N–N": 1, "Ta–N": 1}}, "neighbours_Å": "N 2.00, N 2.00, N 2.54, Ta 2.56, Ta 2.61, N 2.64", "guest's_Bader_charge_e": 0.13, "cell's_moment_μB": 0, "highest_filled_level": {"over_the_film's_valence_edge_eV": 0.26, "share_on_the_guest": 0.35}, "film's_strain_energy_eV": 3.12, "atoms_within_3.6_Å_of_the_guest_xyz": "N -1.22 -0.93 1.28; N 1.00 0.61 -1.62; N -2.05 1.29 -0.78; Ta -1.75 1.21 1.42; Ta 2.19 -1.01 -1.00; Ta -0.85 0.88 -2.34; N -0.09 2.19 1.48; N 2.36 -1.06 0.90; Ta -0.05 -2.61 0.89; N 0.82 -2.52 -1.13; N -1.43 -0.98 -2.78"}, "hops": [{"top_eV": 2.0, "neighbours_at_the_top_Å": "N 2.03, N 2.10, N 2.13, N 2.37", "next_site_eV": 1.15, "neighbours_there_Å": "N 1.98, N 2.05, N 2.10, N 2.17", "guest_moves_Å": 3.2, "film's_largest_move_Å": 0.4, "lesser_sites_passed": 2}, {"top_eV": 2.39, "neighbours_at_the_top_Å": "N 2.03, N 2.06, N 2.22, N 2.65", "next_site_eV": 1.03, "neighbours_there_Å": "N 2.11, N 2.13, N 2.16, N 2.16, Ta 2.60, Ta 2.65", "guest_moves_Å": 1.7, "film's_largest_move_Å": 0.6, "lesser_sites_passed": 1}, {"top_eV": 1.67, "neighbours_at_the_top_Å": "N 1.92, N 2.12, N 2.14", "next_site_eV": 1.28, "neighbours_there_Å": "N 2.00, N 2.07, N 2.19, N 2.38, Ta 2.62", "guest_moves_Å": 2.8, "film's_largest_move_Å": 0.4, "lesser_sites_passed": 3}, {"top_eV": 1.69, "neighbours_at_the_top_Å": "N 2.00, N 2.26, N 2.29, N 2.42, Ta 2.76, Ta 2.83", "next_site_eV": 0.68, "neighbours_there_Å": "N 2.03, N 2.05, N 2.08, N 2.28, N 2.56, Ta 2.66", "guest_moves_Å": 1.3, "film's_largest_move_Å": 0.3}, {"top_eV": 1.62, "neighbours_at_the_top_Å": "N 2.08, N 2.10, N 2.39, N 2.60, Ta 2.79", "next_site_eV": 0.76, "neighbours_there_Å": "N 2.12, N 2.13, N 2.30, N 2.69, Ta 2.76", "guest_moves_Å": 0.5, "film's_largest_move_Å": 0.6}, {"top_eV": 2.74, "neighbours_at_the_top_Å": "N 2.00, N 2.00, N 2.54, Ta 2.56, Ta 2.61, N 2.64", "next_site_eV": 0.38, "neighbours_there_Å": "N 2.05, N 2.08", "guest_moves_Å": 6.1, "film's_largest_move_Å": 0.3, "lesser_sites_passed": 1}], "film's_bonds_changed_at_the_end": {"broken": {"Ta–N": 1}, "made": {"N–N": 1, "Ta–N": 1}}, "lasting_change_in_the_film_eV": 1.44}}, "cell 2": {"search": "6 paths that a learned potential proposed, 231 pulls and 13 bands met 108 sites and 28 converged saddles, in 8,663 force calls, of which the last 3,837 gained little or nothing.", "barrier_eV": {"r²SCAN": 2.1, "r²SCAN+rVV10": 2.1, "PBEsol": 1.46, "HSE06": 1.9, "DD-PBE0": 1.82}, "r²SCAN": {"lowest_site": {"film's_bonds_changed": {"broken": {"Ta–N": 2}, "made": {"Ta–N": 4}}, "neighbours_Å": "N 2.03, N 2.07, N 2.08, N 2.14, N 2.62", "guest's_Bader_charge_e": 0.79, "cell's_moment_μB": 0, "film's_strain_energy_eV": 1.7, "atoms_within_3.6_Å_of_the_guest_xyz": "N -0.72 -1.48 1.19; N 1.59 0.39 1.27; N -1.71 -0.42 -1.10; N 0.62 1.72 -1.11; N -1.13 1.49 1.84; Ta 0.89 2.33 1.19; Ta -1.77 -2.42 -0.12; Ta 0.14 1.54 -2.93; N -0.38 -3.14 -1.41; N 1.56 -1.86 2.49; N 2.80 -2.12 -0.05"}, "highest_top": {"distance_from_the_lowest_site_Å": 6.1, "film's_bonds_changed_since_then": {"broken": {"Ta–N": 3}, "made": {"Ta–N": 4, "N–N": 1}}, "neighbours_Å": "N 2.18, N 2.25, N 2.43, N 2.46, Ta 2.62, Ta 2.72, Ta 2.73, Ta 2.79", "guest's_Bader_charge_e": 0.06, "cell's_moment_μB": 0, "film's_strain_energy_eV": 2.68, "atoms_within_3.6_Å_of_the_guest_xyz": "N -0.21 -1.96 -0.92; N -1.62 1.49 0.46; N 0.12 1.99 -1.38; N 1.11 -0.61 2.11; Ta 0.37 -2.38 1.03; Ta 0.96 0.57 -2.48; Ta 0.09 2.67 0.60; Ta -0.90 0.02 2.64; N 2.20 -0.60 -1.63; N -1.39 -1.73 1.79; N 2.09 2.04 0.79; Ta -1.99 1.71 -1.56; N -1.38 0.19 -2.74; N 0.27 -2.34 -2.16; Ta -1.71 -1.70 -2.14; N -0.04 1.93 2.64; N 2.35 -2.34 0.62; Ta 1.89 1.27 2.69"}, "hops": [{"top_eV": 1.15, "neighbours_at_the_top_Å": "N 1.96, N 2.12, N 2.61, N 2.62", "next_site_eV": 0.72, "neighbours_there_Å": "N 2.08, N 2.10, N 2.13, N 2.27, N 2.60", "guest_moves_Å": 1.6, "film's_largest_move_Å": 0.5, "lesser_sites_passed": 1}, {"top_eV": 1.66, "neighbours_at_the_top_Å": "N 1.97, N 2.18, N 2.55, N 2.60", "next_site_eV": 0.59, "neighbours_there_Å": "N 2.10, N 2.12, N 2.14, N 2.15", "guest_moves_Å": 2.6, "film's_largest_move_Å": 0.7, "lesser_sites_passed": 1}, {"top_eV": 1.69, "neighbours_at_the_top_Å": "N 2.07, N 2.08, N 2.15, N 2.63", "next_site_eV": 0.75, "neighbours_there_Å": "N 1.96, N 2.07, N 2.08, N 2.23", "guest_moves_Å": 1.6, "film's_largest_move_Å": 0.9}, {"top_eV": 1.47, "neighbours_at_the_top_Å": "N 1.98, N 2.07, N 2.39, N 2.59, Ta 2.67", "next_site_eV": 0.53, "neighbours_there_Å": "N 2.07, N 2.07, N 2.58, Ta 2.68, Ta 2.69", "guest_moves_Å": 0.7, "film's_largest_move_Å": 0.8}, {"top_eV": 2.1, "neighbours_at_the_top_Å": "N 2.18, N 2.25, N 2.43, N 2.46, Ta 2.62, Ta 2.72, Ta 2.73, Ta 2.79", "next_site_eV": 0.85, "neighbours_there_Å": "N 2.03, N 2.12, N 2.37", "guest_moves_Å": 5.6, "film's_largest_move_Å": 0.5, "lesser_sites_passed": 1}, {"top_eV": 1.74, "neighbours_at_the_top_Å": "N 2.01, N 2.16, N 2.37, N 2.38, Ta 2.70, Ta 2.70, Ta 2.71", "next_site_eV": 1.03, "neighbours_there_Å": "N 2.10, N 2.13, N 2.25, N 2.59, Ta 2.75, Ta 2.76", "guest_moves_Å": 2.7, "film's_largest_move_Å": 0.5}], "film's_bonds_changed_at_the_end": {"broken": {"Ta–N": 5}, "made": {"Ta–N": 5, "N–N": 1}}, "lasting_change_in_the_film_eV": 1.19}}}, "doubts": ["Some of these results are doubtful; see the notes after them."], "notes_on_the_results": {"doubts": ["At the highest top in cell 1, in r²SCAN, r²SCAN+rVV10, PBEsol, HSE06 and DD-PBE0, a hole lies in the film, or in a new bond between its anions.", "In cell 1 the guest leaves the film damaged, so a lower way probably exists, which may be a collective one.", "At the highest top in cell 2, in r²SCAN, r²SCAN+rVV10, PBEsol, HSE06 and DD-PBE0, a hole lies in the film, or in a new bond between its anions.", "In cell 2 the guest leaves the film damaged, so a lower way probably exists, which may be a collective one."]}, "run_times": ["further relaxations at one charge, in r²SCAN at the searches' cutoff, in our DFT code, 2 runs (113 atoms): 114 to 125 s each on one H100.", "a stretch of the search for hops, in r²SCAN at the searches' cutoff, in our DFT code, 4 runs (113 atoms): 488 to 1,029 s each on one H100.", "searches for saddles and their ends with a learned potential, and not DFT, 4 runs (113 atoms): 375 to 948 s each on one shared H100.", "saddles from proposed paths, in r²SCAN at the searches' cutoff, in our DFT code, 2 runs (113 atoms): 117 to 227 s each on one H100.", "bands that could complete a lower chain, in r²SCAN at the searches' cutoff, in our DFT code, 2 runs (113 atoms): 38 to 58 s each on one H100.", "single points in r²SCAN, with the search for lower states, in our DFT code, 8 runs (112 to 113 atoms): 580 to 2,170 s each on 8 vCPUs (AMD EPYC 9755).", "single points in r²SCAN, then r²SCAN+rVV10, then PBEsol, with the search for lower states, in our DFT code, 4 runs (113 atoms): 457 to 941 s each on 8 vCPUs (AMD EPYC 9755).", "single points in HSE06, then DD-PBE0, with the search for lower states, in our DFT code, 4 runs (113 atoms): 45 to 68 s each on one H100.", "relaxations of the film with the guest taken out, in r²SCAN at the searches' cutoff, in our DFT code, 2 runs (112 atoms): 388 to 430 s each on 4 vCPUs (AMD EPYC 9755)."]}